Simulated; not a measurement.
{"series": "cyclo[CCH(O)CH2CH2CCHCH2CH2]*, on the clean faces of conductors", "what_changes": "the face", "about": "These values are gathered from the members' own records, and the series may have further members that aren't given here. A pair of members is compared in the methods that have both. The methods disagree on it if two put it in opposite orders, each by more than any stated margin, and it's otherwise too close to tell if one is within that margin. Signs are counted likewise. A percentage is null where the mean size is within the margin. Agreement between methods doesn't show that they're right.", "quantities": [{"quantity": "the energy of H2O(g) + 8 CH4(g) → cyclo[CCH(O)CH2CH2CCHCH2CH2]* + 12 H2(g), in eV", "methods_and_checks": ["Plane-wave PAW DFT. rev-vdW-DF2 made the structures and vibrations, from starts that learned potentials proposed, and r²SCAN+rVV10, optB88-vdW and RPBE are single points on those structures. optB88-vdW is close kin to rev-vdW-DF2, so their agreement shows little, and RPBE has no dispersion, so it binds large fragments too weakly. A star marks what is adsorbed. Each fragment is alone in its cell on a clean face, where a film that grows is crowded and rough. Energies are electronic, with no zero-point energy unless they say so. Against 9 binding energies of H, O and small molecules on Ru, Rh and Ir, derived from measurements, the mean absolute error was 0.33 eV (29% of the mean size) in rev-vdW-DF2, 0.49 (43%) in r²SCAN+rVV10, 0.33 (29%) in optB88-vdW and 0.29 (25%) in RPBE. In rev-vdW-DF2, all of them were too strong. RPBE's error is mostly that of NH₃ and two alkanes, which it binds too weakly or not at all. In rev-vdW-DF2, 7 differences between them of over 0.2 eV (0.61 on average) were 25% off, and 100% had the right sign. So rev-vdW-DF2 missed our pass mark (0.2 eV and 25%, with differences under 50% off and 85% right in sign). Trends between faces are barely tested. No measured case had a halogen, a precursor or a large ligand, or was on Mo or a compound."], "members": [{"member": "Ir(100)", "note": "In DFT 1 of its 2 starts didn't stay whole, and the lowest of those became cyclo[CCCH2CH2CCH(O)CH2CH2]* + H*, so this minimum may be a high and short-lived one, whose energy is no guide to how strongly the face binds it.", "rev-vdW-DF2": 5.92, "r²SCAN+rVV10": 6.5, "optB88-vdW": 6.0, "RPBE": 9.54}, {"member": "Ir(111)", "rev-vdW-DF2": 6.71, "r²SCAN+rVV10": 7.36, "optB88-vdW": 6.82, "RPBE": 10.31}, {"member": "Rh(100)", "note": "In DFT 1 of its 3 starts didn't stay whole, and the lowest of those became cyclo[CCH(O)CH2CH2CCHCHCH2]* + H*, so this minimum may be a high and short-lived one, whose energy is no guide to how strongly the face binds it.", "rev-vdW-DF2": 6.47, "r²SCAN+rVV10": 7.05, "optB88-vdW": 6.51, "RPBE": 10.11}, {"member": "Rh(111)", "rev-vdW-DF2": 7.11, "r²SCAN+rVV10": 7.79, "optB88-vdW": 7.16, "RPBE": 10.69}, {"member": "Rh(211)", "rev-vdW-DF2": 6.85, "r²SCAN+rVV10": 7.47, "optB88-vdW": 6.93, "RPBE": 10.61}, {"member": "Ru(0001)", "rev-vdW-DF2": 6.75, "r²SCAN+rVV10": 7.55, "optB88-vdW": 6.84, "RPBE": 10.37}], "agreement": {"margin": 0.05, "all methods but RPBE": {"on_each_member's_sign": {"agree": 6, "disagree": 0}, "on_each_pair's_order": {"agree": 13, "disagree": 1, "too_close_to_tell": 1}}, "all methods": {"on_each_member's_sign": {"agree": 6, "disagree": 0}, "on_each_pair's_order": {"agree": 13, "disagree": 1, "too_close_to_tell": 1}}, "r²SCAN+rVV10 against rev-vdW-DF2": {"on_each_member's_sign": {"agree": 6, "disagree": 0}, "on_each_pair's_order": {"agree": 13, "disagree": 1, "too_close_to_tell": 1}, "mean_difference": 0.652, "mean_absolute_difference_as_percent_of_the_mean_size": 9.8, "mean_absolute_difference_in_changes_between_members_as_percent_of_their_mean_size": 20.1}, "optB88-vdW against rev-vdW-DF2": {"on_each_member's_sign": {"agree": 6, "disagree": 0}, "on_each_pair's_order": {"agree": 14, "disagree": 0, "too_close_to_tell": 1}, "mean_difference": 0.075, "mean_absolute_difference_as_percent_of_the_mean_size": 1.1, "mean_absolute_difference_in_changes_between_members_as_percent_of_their_mean_size": 6.6}, "RPBE against rev-vdW-DF2": {"on_each_member's_sign": {"agree": 6, "disagree": 0}, "on_each_pair's_order": {"agree": 14, "disagree": 0, "too_close_to_tell": 1}, "mean_difference": 3.64, "mean_absolute_difference_as_percent_of_the_mean_size": 54.8, "mean_absolute_difference_in_changes_between_members_as_percent_of_their_mean_size": 14.3}}}]}